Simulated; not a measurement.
{"formula": "Rb2Cu2CdCl6", "space_group": "C2/m", "property": "relaxed structure and formation energy", "method": {"name": "r²SCAN+rVV10", "program": "dft"}, "notes": ["A learned potential took the relaxation's first steps, and DFT finished it. No distortion of lower symmetry was looked for, except any that an order of spins or orbitals brings, so the crystal may be unstable against one.", "The hull is built from a list of measured and predicted phases of these elements, in the same method. Most of those were relaxed by a learned potential and then loosely by DFT, which in a few left the potential's cell as it was.", "In our tests the cohesive energies of 22 transition metals missed by 0.4 eV per atom on average, and a compound carries its elements' errors in proportion.", "A label such as Cl1 counts that element's sites, in the structure's order.", "The formation energy is relative to bcc Rb, fcc Cu, hcp Cd and Cl₂ molecules.", "Our list of phases has no other structure of this formula, so none was compared.", "r²SCAN binds monovalent Cu in halides too weakly against divalent Cu and the metal, by 0.3 to 0.5 eV for each Cu atom in our tests against measurement. So it makes the real CuCl, CuBr and CuI unstable, and halides with less Cu too stable.", "r²SCAN+rVV10 puts Cu's and Ag's filled d levels too high, so such a compound's gap is typically 1 to 2 eV too narrow, and can close."], "values": {"formation_energy_eV_per_atom": -1.447, "energy_above_hull_meV_per_atom": 44, "cohesive_energy_eV_per_atom": 3.19, "band_gap_eV": 1.4, "gap_is_direct": true, "least_direct_gap_eV": 1.4, "density_g_per_cm3": 3.62, "volume_Å3_per_atom": 26.01, "magnetic_order": "none", "dimensions_of_bonding": 3, "is_polar": false, "nearest_neighbours_Å": {"Cu–Cl": 2.22, "Cd–Cl": 2.61, "Rb–Cl": 3.29}, "neighbours": {"Rb": "10 Cl at 3.29 to 3.99 Å and 1 Cu at 3.67 Å [2 more Cl at 4.43 Å]", "Cu": "3 Cl at 2.22 Å and 1 Cu at 2.61 Å [CuCl₃, with angles of 113 and 121°]", "Cd": "6 Cl (4 at 2.61 and 2 at 2.65 Å) [CdCl₆ octahedron, angles 85 to 95°]", "Cl1": "1 Cu at 2.22 Å, 1 Cd at 2.65 Å (Cu–Cl–Cd 176°) and 4 Rb (1 at 3.30, 2 at 3.69 and 1 at 3.99 Å)", "Cl2": "1 Cu at 2.22 Å, 1 Cd at 2.61 Å (Cu–Cl–Cd 133°) and 3 Rb (1 at 3.29, 1 at 3.41 and 1 at 3.87 Å)"}, "lowest_mixture_of_other_formulas": [{"formula": "RbCdCl3", "space_group": "Pnma", "share_of_atoms": 0.455, "formation_energy_eV_per_atom": -1.829, "structure_is_from": "the Materials Project"}, {"formula": "RbCuCl3", "space_group": "I4/mcm", "share_of_atoms": 0.455, "formation_energy_eV_per_atom": -1.451, "structure_is_from": "the Materials Project"}, {"formula": "Cu", "share_of_atoms": 0.091}], "energy_above_that_mixture_meV_per_atom": 44}, "structure": {"cell": {"a": 12.63, "b": 7.227, "c": 7.291, "beta": 120.7}, "sites": [["Rb", "4i", 0.2335, 0, 0.7119], ["Cu", "4i", 0.4433, 0, 0.2923], ["Cd", "2a", 0, 0, 0], ["Cl", "4i", 0.2428, 0, 0.1732], ["Cl", "8j", 0.0406, 0.2441, 0.2919]], "relaxed_in": "r²SCAN+rVV10", "before_relaxation": {"source": "a calculated one from the Alexandria database", "space_group": "C2/m", "cell": {"a": 12.817, "b": 7.336, "c": 7.595, "beta": 120.52}, "sites": [["Rb", "4i", 0.2282, 0, 0.7074], ["Cu", "4i", 0.4448, 0, 0.2882], ["Cd", "2a", 0, 0, 0], ["Cl", "4i", 0.2437, 0, 0.1618], ["Cl", "8j", 0.0415, 0.2444, 0.2884]]}}, "notes_on_the_results": {"notes": ["Through its 3 Cl, Cu shares corners with 3 Cd. Through its 6 Cl, Cd shares corners with 6 Cu. That count leaves out Rb.", "No moments survive from a start with parallel spins.", "The band gap is direct, at Γ."], "on_the_method": {"known_error": "On compounds with a large volume per atom in our tests, it missed measured formation enthalpies by 0.06 eV per atom and volumes by 1.7% on average. Its competing phases and elements may have used any of our builds. Put on one zero, their energies agreed within 0.13 meV per atom in nine of ten, but about one magnetic run in fifty ended in another state."}}, "run_times": {"relaxation_and_ground_state": ["The learned potential PET-MAD, first guess at the structure, which DFT may not use (11 atoms): 12 s on 4 vCPUs (AMD EPYC).", "r²SCAN+rVV10 single point (11 atoms, 36 k-points, spin-polarised): 33 s on 4 vCPUs (Intel Xeon).", "r²SCAN+rVV10 single point (11 atoms, 5×5×5 k-mesh): 9 s on 16 vCPUs (Intel Xeon).", "r²SCAN+rVV10 relaxation (11 atoms, 36 k-points, 5 steps): 11 s on 16 vCPUs (Intel Xeon).", "r²SCAN+rVV10 single point with band energies (11 atoms, 48 k-points, bands at 84 k-points): 15 s on 16 vCPUs (Intel Xeon).", "r²SCAN+rVV10 single point with band energies (11 atoms, 48 k-points, bands at 5 k-points): 18 s on 4 vCPUs (Intel Xeon).", "Together these used 14 vCPU-minutes."]}}